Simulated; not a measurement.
{"formula": "Cr2TiO5", "space_group": "Cmcm", "property": "electric field gradients and quadrupole couplings", "method": {"name": "r²SCAN+U (U = 1 eV on Cr and 1.4 eV on Ti)", "program": "dft", "known_error": "In our tests on 74 crystals, none a known magnet or with a U, 83 quadrupole couplings lay typically 10% from the measured ones, but small ones can be far off, and in four salts with nearly degenerate d orbitals Fe's Mössbauer splittings were mostly 1.6 to 3 times too large."}, "notes": ["The gradients are for atoms at rest. Vzz is the tensor's principal value of largest size. A coupling is the size of eQVzz/h, for the isotope's tabulated quadrupole moment Q (Stone, IAEA, INDC(NDS)-0833, 2021). A site's number counts its element's sites in the structure's order.", "The gradients are those of the magnetic state, whose order, uneven filling of the orbitals or slight distortion can give a site a gradient or an asymmetry that the structure's symmetry forbids. Where it makes a site's atoms differ, the largest is given. An NQR line leaves out the hyperfine field of that order, which would split it.", "The remaining notes are on the crystal's structure and ground state.", "In our tests on oxides, the gap in r²SCAN with a U missed measured ones by 0.5 eV on average, and was about as often too wide as too narrow.", "r²SCAN+U can choose the wrong magnetic order, or give one to a crystal that really has none."], "caution": "Some of these results are doubtful; see the notes after them.", "values": {"sites": {"Cr": {"Vzz_1e21_V_per_m2": 1.58, "asymmetry": 0.77, "isotope": "53Cr", "quadrupole_coupling_size_MHz": 5.73, "highest_NQR_line_MHz": 3.14}, "Ti": {"Vzz_1e21_V_per_m2": 3.15, "asymmetry": 0.59, "Vzz_axis": "along a", "isotope": "49Ti", "quadrupole_coupling_size_MHz": 18.8, "highest_NQR_line_MHz": 3.89}, "O1": {"Vzz_1e21_V_per_m2": -2.78, "asymmetry": 0.03, "isotope": "17O", "quadrupole_coupling_size_MHz": 1.72, "highest_NQR_line_MHz": 0.516}, "O2": {"Vzz_1e21_V_per_m2": -2.24, "asymmetry": 0.37, "isotope": "17O", "quadrupole_coupling_size_MHz": 1.39, "highest_NQR_line_MHz": 0.406}, "O3": {"Vzz_1e21_V_per_m2": -2.48, "asymmetry": 0.96, "isotope": "17O", "quadrupole_coupling_size_MHz": 1.54, "highest_NQR_line_MHz": 0.409}}}, "structure": {"cell": {"a": 3.831, "b": 9.549, "c": 9.668}, "sites": [["Cr", "8f", 0, 0.1431, 0.0583], ["Ti", "4c", 0, 0.8094, 0.25], ["O", "4c", 0, 0.2436, 0.25], ["O", "8f", 0, 0.0501, 0.6199], ["O", "8f", 0, 0.314, 0.5685]], "relaxed_in": "r²SCAN+U (U = 1 eV on Cr and 1.4 eV on Ti)", "starting_structure": "a calculated one from the Open Quantum Materials Database"}, "ground_state": {"method": "r²SCAN+U", "program": "dft", "energy_above_hull_meV_per_atom": 43, "magnetic_order": "ferromagnetic"}, "notes_on_the_results": {"notes": ["Where the asymmetry is near 1, Vzz's sign and axis say little.", "The remaining notes are on the crystal's structure and ground state.", "The gap depends on the magnetic order: on the k-points of the final runs in r²SCAN+U, an order with opposed spins at +3.7 meV per Cr has a gap about 0.3 eV wider than the given order's."]}, "run_times": {"this_property": ["r²SCAN+U single point with electric field gradients (16 atoms, 240 k-points, spin-polarised): 19 s on 16 vCPUs (AMD EPYC)."]}}